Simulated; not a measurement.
{"formula": "Zr4C3As", "space_group": "P6_3/mmc", "property": "Bader charges", "method": {"name": "r²SCAN, with Bader's analysis of the density", "program": "our DFT code", "known_error": "In our tests on over 100 crystals, our DFT code's and VASP's mean charges of an element differed by 0.01 e in the median, and by about 0.3 e at most, in perchlorates, where our DFT code's match a calculation with all the electrons."}, "notes": ["Sites are numbered by element in the order of the structure's list, and are given only where an element's atoms differ by 0.05 e or more.", "A Bader charge is not an oxidation state: in a salt it's usually smaller, and in an alloy it also counts how the atoms share the space.", "Our own script averages the atoms' charges, and gives any maximum of the density on a bond between two like atoms of a non-metal or metalloid to those atoms.", "Electrons between the atoms, as in an electride, count as an atom's unless the density has a maximum there."], "values": {"mean_charges_e": {"Zr": 1.91, "C": -2.08, "As": -1.38}, "charges_of_unlike_sites_e": {"Zr1": 1.85, "Zr2": 1.96}, "mean_basin_volumes_Å3": {"Zr": 12.2, "C": 15.2, "As": 23.4}}, "structure": {"cell": {"a": 3.412, "c": 23.389}, "sites": [["Zr", "4e", 0, 0, 0.1676], ["Zr", "4f", "1/3", "2/3", 0.0557], ["C", "2a", 0, 0, 0], ["C", "4f", "1/3", "2/3", 0.6174], ["As", "2c", "1/3", "2/3", 0.25]], "relaxed_in": "r²SCAN", "starting_structure": "a calculated one from the Open Quantum Materials Database"}, "ground_state": {"method": "r²SCAN", "program": "our DFT code", "energy_above_hull_meV_per_atom": 2, "magnetic_order": "none"}, "run_times": {"this_property": ["Our DFT code, r²SCAN single point with Bader charges (16 atoms, 675 k-points): 11 s on 16 vCPUs (AMD EPYC)."]}}